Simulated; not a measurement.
{"formula": "LaCu4P3", "space_group": "P4/nmm", "property": "Seebeck coefficient against doping and temperature", "of": {"carriers": "holes"}, "method": {"name": "Boltzmann equation at a constant relaxation time, on r²SCAN's bands with spin–orbit coupling", "program": "The DFT code and BoltzTraP2 26.3.1", "known_error": "In our tests on six undoped semimetals at 300 K, it had the wrong sign in four, and missed the measured coefficients by 9 to 177 μV/K. In later tests with the DFT code on ScAs and WSi₂, whose bands overlap by over 1 eV, it had the right signs, and missed their small coefficients by up to 7 μV/K. Our only test on a doped crystal whose bands overlap by over 0.1 eV in r²SCAN was Cu₃SbSe₄, which is really a semiconductor, and there it missed measured coefficients by up to 340 μV/K."}, "notes": ["Each mass is that of one parabolic band with as many holes and the same conductivity or Seebeck coefficient. Those are of the holes alone, and count the undoped crystal's own among them.", "The values without an axis are for grains of all orientations side by side.", "While one sign of carrier conducts, the coefficient depends on how the relaxation time changes with energy, and not on its length. The second set of values has scattering in proportion to the density of states, which in doped crystals missed measurements by more, nearly always falling short, and sometimes had the wrong sign. Among undoped semimetals it had the measured sign in CoSi, NbP, NbAs, TaAs and ScAs, but on r²SCAN's bands not in Fe₂VAl.", "Doping only moves the Fermi level in the static crystal's bands, which is crude at 10²¹ per cm³. Phonon drag and polarons are left out, and whether the crystal can be so doped or so heated isn't calculated."], "caution": "Some of these results are doubtful; see the notes after them.", "values": {"seebeck_coefficient_microvolt_per_K": null}, "structure": {"origin_choice": 2, "cell": {"a": 5.799, "c": 7.311}, "sites": [["La", "2c", 0.25, 0.25, 0.025], ["Cu", "8j", 0.0228, 0.0228, 0.6725], ["P", "2c", 0.25, 0.25, 0.4703], ["P", "4f", 0.75, 0.25, 0.1562]], "relaxed_in": "r²SCAN", "starting_structure": "a measured one from the Crystallography Open Database"}, "ground_state": {"method": "r²SCAN", "program": "dft", "energy_above_hull_meV_per_atom": 11, "magnetic_order": "none"}, "notes_on_the_results": {"notes": ["The interpolation misses further points by about 15 meV, which is more than our check allows. So the figures are only a guide, and aren't counted as this crystal's values.", "The undoped crystal's own electrons and holes change the coefficient by 10 μV/K or more up to 10²¹ per cm³ at 300 K, up to 10²¹ at 600 K and up to 10²¹ at 900 K, and the second set's often at heavier doping and lower temperature too. Those values hang on the overlap, and on giving electrons and holes the same relaxation time. r²SCAN can close a real gap.", "The bands have an overlap of 0.94 eV, against an overlap of 0.91 eV without spin–orbit coupling. A narrow gap or an overlap can change much with the method, and these results with it. r²SCAN puts empty f bands too low and filled ones too high, so these results would be unreliable if the narrow f bands of La lay near a band edge, which this calculation doesn't tell.", "Within 0.3 eV of their top, the valence bands have maxima at a point near k = (0, 0, 0.33) (2 valleys), at a point near k = (0.26, 0.25, 0.5) (4 valleys, 0.14 eV lower) and at Z (one valley, 0.27 eV lower). Here k is in the reciprocal axes of the conventional cell. Valleys with a barrier of under 15 meV between them count as one.", "BoltzTraP2 interpolated the bands from 641 k-points that symmetry leaves distinct, and misses further points in and around the overlap by about 15 meV.", "If the real crystal has a gap, even HSE06 may leave it too narrow or closed, since the structure was relaxed without one, which can move the bonds that set it.", "The undoped values hang on the overlap, and the coefficient above all on the assumption that electrons and holes have the same relaxation time. At 300, 600 and 900 K the two sets disagree even in its sign, so the bands alone don't settle it.", "The highest power factor is sought among the dopings of 10¹⁷ to 10²¹ per cm³ that give the coefficient the carriers' own sign, and leave the Fermi level within 0.5 eV of the overlap. At 900 K it is still rising at one of those limits. At 300, 600 and 900 K its coefficient is under 100 μV/K in size, so the carriers' own conduction of heat would leave a poor thermoelectric."]}, "run_times": {"this_property": ["r²SCAN+SOC single point with band energies, 6 runs (16 atoms, 200 k-points): from 32 s (bands at 24 k-points) to 74 s (bands at 124 k-points) on 16 vCPUs (AMD EPYC), summing to 6.3 min.", "BoltzTraP2, band interpolation and Boltzmann transport (16 atoms, 14 bands, 641 irreducible k-points): 13 s on 4 vCPUs (AMD EPYC).", "BoltzTraP2, band interpolation and search for valleys (16 atoms, 14 bands, 641 irreducible k-points): 10 s on 4 vCPUs (AMD EPYC).", "Together these used 1.7 vCPU-hours."]}}